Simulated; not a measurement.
{"formula": "Cs2Ag2MnCl6", "space_group": "C2/m", "property": "magnetic ordering temperature, exchange couplings and magnons", "method": {"name": "r²SCAN+U+rVV10 (U = 1.7 eV on Mn) fit to collinear orders' energies, with a classical Monte Carlo", "program": "The DFT code and UppASD 6.0.2", "known_error": "On oxides and fluorides with a U it was mostly too low, and came within a quarter of the measured ordering temperature for 7 of 9 in our first test but only 1 of 11 in a second, where it gave 0.1 to 2 times the measured one, and it was far too high for a ferromagnetic iodide."}, "notes": ["These values belong to the calculated collinear order, which may well not be the real one, and another order would have others.", "The couplings are from the energies of collinear orders, with the relaxed crystal held. 10 runs were made, in cells of up to 22 atoms. The k-meshes have 15 to 25 points.", "The Curie–Weiss temperature is much rougher than an ordering temperature, and can have the wrong sign where couplings compete.", "A coupling's neighbours are the number of such pairs that an atom of its first site has, on average.", "With the same couplings, quantum spins S would have mean-field and Curie–Weiss temperatures (S + 1)/S times as large as these classical ones.", "With a U the couplings and magnons may still be too strong. Classical spins order too low, which can hide that in the temperature.", "The remaining notes are on the crystal's structure and ground state.", "In our tests on five chlorides and bromides, the gap in r²SCAN with a U was up to 1.5 eV too narrow.", "r²SCAN+U+rVV10 can choose the wrong magnetic order, or give one to a crystal that really has none."], "caution": "Some of these results are doubtful; see the notes after them.", "values": {"neel_temperature_K": 5.3, "mean_field_temperature_K": 13, "curie_weiss_temperature_K": -19, "model_keeps_the_order": null, "magnon_bandwidth_meV": null, "mean_spins_with_what_they_induce_μB": {"Mn": 5.0}, "chief_couplings": [{"pair": "Mn–Mn", "distance_Å": 7.23, "neighbours": 2, "spins": "opposed", "J_meV": -0.77}, {"pair": "Mn–Mn", "distance_Å": 7.25, "neighbours": 2, "spins": "opposed", "J_meV": -0.89}, {"pair": "Mn–Mn", "distance_Å": 7.81, "neighbours": 4, "spins": "half opposed", "J_meV": -0.14}, {"pair": "Mn–Mn", "distance_Å": 7.92, "neighbours": 4, "spins": "half opposed", "J_meV": -0.28}]}, "structure": {"cell": {"a": 13.824, "b": 7.253, "c": 7.233, "beta": 120.36}, "sites": [["Cs", "4i", 0.2415, 0, 0.7042], ["Ag", "4i", 0.4141, 0, 0.2847], ["Mn", "2a", 0, 0, 0], ["Cl", "4i", 0.2146, 0, 0.167], ["Cl", "8j", 0.0318, 0.2404, 0.2762]], "relaxed_in": "r²SCAN+U+rVV10 (U = 1.7 eV on Mn)", "starting_structure": "a calculated one from the Alexandria database"}, "ground_state": {"method": "r²SCAN+U+rVV10", "program": "dft", "energy_above_hull_meV_per_atom": 57, "magnetic_order": "antiferromagnetic"}, "notes_on_the_results": {"notes": ["They are fitted to E = −Σ J e·e over pairs of unit vectors, so a positive J favours parallel spins. There are 4 couplings, out to 7.9 Å, which take in those of longer bonds. The fit misses the energies by 0.08 meV per spin, where those energies span 4.2 meV per spin. So large a misfit could hide weak couplings that matter, so the results are rough.", "All of one atom's couplings add up to: Mn +3.33 meV. In such a sum each counts as positive where it favours this order. In the model, parallel spins lie 4.2 meV per spin above this order, with the structure held.", "Cooled in UppASD, the model ends in a spiral or canted state, 0.01 meV per spin below this order. That gain is 0.3% of the cooled state's energy. In that state the Mn–Mn pairs at 7.92 Å that are parallel in this order have a mean cosine of +0.31, and the Mn–Mn pairs at 7.92 Å that are opposed in this order have a mean cosine of −0.41. The gain is under twice what the fit misses its own energies by, so it doesn't show which state is really lower.", "In a classical Monte Carlo (UppASD) the cooled state orders at 5.3 K, against 13 K in mean field. That state isn't the collinear order that was calculated, but is nearly level with it and has no net moment either, so its temperatures are taken for the crystal's. In one direction its order has next to no stiffness, since its layers or chains are hardly coupled or since couplings cancel, and a lone layer or chain of such spins never quite orders. So the Monte Carlo's figure is only an estimate: the temperature at which the order spreads across the finite sample that was simulated, or across one of its layers. Whether and where the real crystal orders would depend on its anisotropy and on quantum fluctuations, which are left out."]}, "run_times": {"this_property": ["r²SCAN+U+rVV10 single point, 10 runs (22 atoms, spin-polarised): from 13 s (18 k-points) to 19 s (15 k-points) on 16 vCPUs (Intel Xeon), summing to 2.7 min.", "UppASD, classical Heisenberg Monte Carlo temperature scan with the model's ground state and spin waves (2 spins and 12 couplings per cell, supercells of some thousands of spins): 73 s on 16 vCPUs (AMD EPYC).", "Together these used 63 vCPU-minutes."]}}